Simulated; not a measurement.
{"formula": "Cs3NaU2Te6", "space_group": "C2/m", "property": "band gap", "method": {"name": "HSE06, without phonons or spin–orbit coupling", "program": "dft", "known_error": "We have no test on such magnets, and in our tests on four magnetic dioxides of actinides HSE06 missed the measured gap by 0.3 eV on average."}, "notes": ["The least direct gap is taken within one spin.", "HSE06's band edges were sought on its k-mesh, at points where the ground state's bands lie at or near their edges, and where its own levels pointed to a narrower gap. So a place that symmetry doesn't fix is usually taken from those bands, and is only rough.", "HSE06 with spin–orbit coupling isn't set up here for magnets.", "Spin–orbit coupling, which is left out, splits a partly filled f shell, and may change this gap markedly.", "Coordinates of k are in the reciprocal axes of the conventional cell.", "The remaining notes are on the crystal's structure and ground state.", "A partly filled 5f shell has several states in r²SCAN, and a calculation can end in one that is up to 0.1 eV per atom above the lowest, with another gap and another ranking of the magnetic orders. In our tests, r²SCAN's volumes for metals with moments on uranium ran from 4% too small to 7% too large.", "DFT can miss strong correlation in the 5f bands of uranium, so the real states at the Fermi level may be quite different.", "The ground state's two gaps alone don't show whether spin–orbit coupling has inverted the bands.", "r²SCAN+rVV10 can give a metal moments that are too large, or that the real one lacks, and can choose the wrong order."], "caution": "The crystal's structure or ground state is in some doubt; see the notes after the results.", "structure": {"cell": {"a": 7.939, "b": 13.73, "c": 9.215, "beta": 106.44}, "sites": [["Cs", "2a", 0, 0, 0], ["Cs", "4g", 0, 0.3445, 0], ["Na", "2d", 0, 0.5, 0.5], ["U", "4h", 0, 0.1676, 0.5], ["Te", "4i", 0.21, 0, 0.6883], ["Te", "8j", 0.2426, 0.3222, 0.6952]], "relaxed_in": "r²SCAN+rVV10", "starting_structure": "a calculated one from the Alexandria database"}, "values": {"band_gap_eV": 1.93, "gap_type": "indirect, but nearly direct", "valence_top_at": "zone-boundary point k = (0.5, 0.5, 0)", "conduction_bottom_at": "near k = (0.17, 0.5, −0.33)", "least_direct_gap_eV": 1.96, "least_direct_gap_at": "Γ", "band_gap_with_spin_orbit_eV": null}, "ground_state": {"method": "r²SCAN+rVV10", "program": "dft", "energy_above_hull_meV_per_atom": 0, "band_gap_eV": 0.0, "band_gap_with_spin_orbit_eV": 0.06, "magnetic_order": "ferromagnetic"}, "notes_on_the_results": {"notes": ["Both edges belong to the majority spin.", "The structure was relaxed as a metal's, since r²SCAN+rVV10 leaves it no gap.", "The remaining notes are on the crystal's structure and ground state.", "The ground state's moments on uranium are the spins alone, without the orbital moments that spin–orbit coupling brings. The real moments on uranium, and their order, may be quite different, and in many such metals they vanish.", "The gap depends on the magnetic order: on the k-points of the final runs in r²SCAN+rVV10, an order with opposed spins at +14.3 meV per U has a gap of about 0.4 eV, where the given order has none.", "The ground state's bands, in r²SCAN+rVV10, touch or overlap only slightly, and that functional can close a real gap."]}, "run_times": {"this_property": ["HSE06 single point with band energies, 2 runs (12 atoms, 36 k-points, bands at 10 k-points, spin-polarised): 25 to 45 min each on 32 vCPUs (Intel Xeon).", "PBEsol+U single point, 2 runs (12 atoms, 8 k-points, spin-polarised): 37 s to 5.2 min each on 4 vCPUs (Intel Xeon).", "PBEsol+U search for the lowest filling of the orbitals (12 atoms, 8 k-points, spin-polarised, light settings): 11 min on 4 vCPUs (Intel Xeon).", "Together these used 39 vCPU-hours."]}}